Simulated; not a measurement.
{"formula": "C12H14N2O", "space_group": "P-1", "property": "spin–orbit splittings at the band edges", "method": {"name": "r²SCAN with spin–orbit coupling", "program": "dft", "known_error": "In our tests on 11 semiconductors with no atom heavier than tellurium, r²SCAN's split-off energies were typically 5% under the measured ones (in Carrier and Wei, arXiv:cond-mat/0403409), while its gaps are usually too narrow, and its spin splittings have had only one test against measurement (Sakano et al., arXiv:1205.3005)."}, "notes": ["The bands, and so the gap, were made self-consistent with spin–orbit coupling, with no atom moved.", "The crystal has an inversion, which with time reversal keeps every level twofold, so no band's spins are split.", "Coordinates of k are in the reciprocal axes of the conventional cell."], "caution": "The crystal's structure or ground state is in some doubt; see the notes after the results.", "structure": {"cell": {"a": 5.618, "b": 9.159, "c": 10.255, "alpha": 77.99, "beta": 78.82, "gamma": 76.49}, "sites": [["C", "2i", 0.0188, 0.3728, 0.2434], ["C", "2i", 0.0889, 0.216, 0.0615], ["C", "2i", 0.0925, 0.7278, 0.8192], ["C", "2i", 0.2538, 0.9665, 0.7195], ["C", "2i", 0.2589, 0.7241, 0.2355], ["C", "2i", 0.2902, 0.0908, 0.5942], ["C", "2i", 0.2917, 0.6548, 0.3675], ["C", "2i", 0.3364, 0.6378, 0.8644], ["C", "2i", 0.3742, 0.8431, 0.1652], ["C", "2i", 0.4422, 0.1762, 0.6355], ["C", "2i", 0.445, 0.7044, 0.4331], ["C", "2i", 0.4773, 0.1052, 0.7682], ["H", "2i", 0.0188, 0.1363, 0.0205], ["H", "2i", 0.0765, 0.4634, 0.1648], ["H", "2i", 0.0519, 0.8775, 0.6299], ["H", "2i", 0.1166, 0.5747, 0.6791], ["H", "2i", 0.1168, 0.313, 0.9817], ["H", "2i", 0.1804, 0.3073, 0.2883], ["H", "2i", 0.1373, 0.6853, 0.1858], ["H", "2i", 0.2682, 0.1599, 0.0917], ["H", "2i", 0.195, 0.5642, 0.4184], ["H", "2i", 0.3002, 0.5376, 0.9382], ["H", "2i", 0.3457, 0.8946, 0.0627], ["H", "2i", 0.4216, 0.7058, 0.9102], ["H", "2i", 0.4663, 0.5975, 0.7794], ["H", "2i", 0.4733, 0.6536, 0.5358], ["O", "2i", 0.2137, 0.1033, 0.4885], ["N", "2i", 0.1356, 0.8596, 0.713], ["N", "2i", 0.3591, 0.9805, 0.8183]], "relaxed_in": "r²SCAN+rVV10", "starting_structure": "a measured one from the Crystallography Open Database"}, "values": {"r²SCAN_gap_without_the_coupling_eV": 1.47, "r²SCAN_gap_with_the_coupling_eV": 1.47, "valence_top_at": "zone-boundary point k = (0, 0.5, 0.5)", "conduction_bottom_at": "zone-boundary point k = (0.5, 0.5, 0)", "valence_spin_splitting_meV": 0, "valence_spin_splitting_coefficient_α_eV_Å": 0, "conduction_spin_splitting_meV": 0, "conduction_spin_splitting_coefficient_α_eV_Å": 0}, "ground_state": {"method": "r²SCAN+rVV10", "program": "dft", "energy_above_hull_meV_per_atom": 160, "magnetic_order": "none"}, "notes_on_the_results": {"notes": ["Without the coupling, neither edge is a threefold level that lies clear of the other bands, so no split-off energy is given.", "The remaining notes are on the crystal's structure and ground state.", "Its volume ends 9% smaller than in the measured structure from which it began. The calculation leaves out thermal and zero-point expansion.", "In our tests on crystals of molecules, so narrow a gap in r²SCAN+rVV10 was typically 25 to 40% narrower than HSE06's, which may itself be too narrow."]}, "run_times": {"this_property": ["r²SCAN single point, 2 runs (58 atoms): 8 s (24 k-points) and 20 s (84 k-points) on 16 vCPUs (Intel Xeon).", "r²SCAN single point with band energies, 3 runs (58 atoms, 24 k-points): from 6 s (bands at 15 k-points) to 24 s (bands at 82 k-points) on 16 vCPUs, summing to 39 s.", "r²SCAN+SOC single point with band energies (58 atoms, 24 k-points, with a search for the band edges over many further k-points): 13 s on 16 vCPUs (AMD EPYC).", "Together these used 21 vCPU-minutes."]}}